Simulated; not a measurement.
{"formula": "Pd3P2S8", "space_group": "P-3m1", "property": "the band gap in LAK, TASK, mTASK or HLE17, semilocal stand-ins for a hybrid", "method": {"name": "a meta-GGA made for gaps, starting from the crystal as relaxed in r²SCAN+rVV10", "program": "VASP 6.6.1", "settings": {"functional": "mTASK"}, "run_in": "mTASK", "in_general": "Each meta-GGA is self-consistent on the ground state's structure and magnetic order, without spin–orbit coupling. In our tests against measured gaps, mean errors for s–p semiconductors and wide-gap insulators were: TASK +0.1 and −0.5 eV, mTASK +0.4 and +0.5, LAK −0.2 and −2.4, HLE17 −0.3 and −1.7, and r²SCAN −0.6 and −2.5. All were low for oxides with empty d shells, and TASK averaged −0.7 in oxides and fluorides. VASP gives the levels, and our own scripts find the band edges. Any check in GPAW calls Libxc through a wrapper of our own for LAK and HLE17, and makes some of its PAW files afresh."}, "values": {"band_gap_in_mTASK_in_eV": 2.12, "excess_of_the_least_direct_gap_over_the_band_gap_in_mTASK_in_eV": 0.12}, "structure": {"cell": {"a": 6.882, "c": 7.242}, "sites": [["Pd", "3e", 0.5, 0, 0], ["P", "2d", "1/3", "2/3", 0.3333], ["S", "2d", "1/3", "2/3", 0.5972], ["S", "6i", 0.1794, 0.8206, 0.1872]], "relaxed_in": "r²SCAN+rVV10", "starting_structure": "a measured one from the Crystallography Open Database"}, "notes_on_the_results": {"notes": ["Band gap in mTASK, by VASP, on the structure that r²SCAN+rVV10 gave: 2.12 eV, indirect, from A to K. The least direct gap is 2.23 eV, at K.", "Band gap in r²SCAN+rVV10 itself, by our DFT code in the ground state: 1.69 eV, indirect, from A to K."]}, "run_times": {"this_calculation": ["VASP, mTASK ground state and band-edge search (13 atoms, 48 k-points): 4.0 min on 16 vCPUs (Intel Xeon)."]}}